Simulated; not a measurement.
{"formula": "Ca2Au6Si", "space_group": "Fm-3m", "property": "orbital make-up of the electronic states", "method": {"name": "r²SCAN, with Löwdin's projections of the states", "program": "our DFT code", "known_error": "In our tests on 61 crystals, our DFT code and VASP agreed within 0.05 eV on a centre and 1 point on a share nine times in ten, but another choice of orbitals often changes a share by 10 to 60% of itself, and typically moves a centre by 0.1 eV, or by 0.3 for an early metal's d and 0.7 for a metal's p."}, "notes": ["Our DFT code projects the states on free atoms' orbitals, made orthogonal by Löwdin's method, and our own script averages over energy, so counts and shares are approximate.", "A shell's centre is the mean energy of the middle 80% of its filled states, over all its element's atoms, and its marks are the means around their 10% and 90% points. Its count includes its share of the bonds, so a formally empty shell has one too.", "Energies are from the Fermi level, and states are counted down to −12 eV, or −17 for Si 3p. A shell may have gaps between its marks, so its centre is a mean and needn't be a level. Weight in a distant band can pull a mark far out, and the centre too.", "Densities of states are of both spins, and are converged to about 5%, except beside narrow peaks and in dips. Those at the Fermi level are averaged over about 0.1 eV, so beside a steep edge they take in its tail.", "The empty d shell of Ca is projected on for the shares, and not for the counts.", "The d shell of Ca is wide enough to take in part of the neighbours' states, so its weight at the Fermi level can be too high.", "These states are calculated without spin–orbit coupling, which would split Au 5d."], "caution": "Some of these results are doubtful; see the notes after them.", "values": {"filled_shells": {"Au 5d": {"electrons_per_atom": 9.7, "centre_eV": -4.85, "lower_mark_eV": -6.2, "upper_mark_eV": -3.3}, "Si 3p": {"electrons_per_atom": 3.2, "centre_eV": -4.59, "lower_mark_eV": -7.3, "upper_mark_eV": -1.0}}, "states_at_the_fermi_level_per_eV_per_atom": 0.32, "mean_states_per_eV_per_atom_in_ranges_from_the_fermi_level": {"−1.5 to 0 eV": 0.3, "−0.3 to 0 eV": 0.34, "0 to 0.3 eV": 0.33, "0 to 1.5 eV": 0.38}, "shares_at_the_fermi_level_percent": {"Ca 3d": 18, "Au 5d": 14, "Si 3p": 14, "the rest": 54}, "states_at_the_fermi_level_per_eV_per_atom_of_its_element": {"Ca 3d": 0.26, "Au 5d": 0.069, "Si 3p": 0.39}}, "structure": {"cell": {"a": 9.017}, "sites": [["Ca", "8c", 0.25, 0.25, 0.25], ["Au", "24e", 0.2716, 0, 0], ["Si", "4a", 0, 0, 0]], "relaxed_in": "r²SCAN", "starting_structure": "a calculated one from the Open Quantum Materials Database"}, "ground_state": {"method": "r²SCAN", "program": "our DFT code", "energy_above_hull_meV_per_atom": 57, "magnetic_order": "none"}, "notes_on_the_results": {"notes": ["Within 1.5 eV of the Fermi level the density of states, per eV and atom and averaged over about 0.1 eV, is highest (0.48) at the upper end of that range. Unaveraged, it is under 0.002, as in a gap or a very light band, from about −1.68 to −1.38 eV.", "The rest of the states lies in shells that aren't named, such as most elements' outer s, or in no orbital, as between the atoms. At the Fermi level it is so large that the named shells are a poor description. Most metals' empty p shells aren't projected on, so their neighbours' counts and shares take in part of that weight."]}, "run_times": {"this_property": ["Our DFT code, r²SCAN single point with density of states, 2 runs (9 atoms, 7×7×7 k-mesh, 13×13×13 k-mesh for the density of states): 22 s each on 4 vCPUs (AMD EPYC).", "Of these, the runs added for the analysis of the shells (methods run: r²SCAN) used 88 vCPU-seconds.", "Of these, the runs added for the analysis of the Fermi level (methods run: r²SCAN) used 88 vCPU-seconds.", "A calculation may also rest on runs that weren't added for it."]}}